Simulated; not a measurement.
{"formula": "SnPO3F", "space_group": "P2_1/c", "property": "lattice thermal conductivity", "of": {"temperature_K": 600}, "method": {"name": "the phonons' Boltzmann equation with three-phonon, four-phonon and isotope scattering, and wave-like tunnelling between branches, on forces from r²SCAN+rVV10", "program": "The DFT code, phono3py 4.13 and FourPhonon 1.3, with our own scripts for the force constants", "known_error": "Our test against measurement left out runs that failed such a check."}, "notes": ["The crystal is taken as perfectly ordered, and any mixing of its elements on one kind of site, as in a solid solution, would usually lower the conductivity, and greatly if their masses differ widely.", "An element's sites are numbered in the order in which the structure lists them.", "Wavevectors q are in the reciprocal axes of the conventional cell.", "The values leave out spin–orbit coupling.", "The remaining notes are on the crystal's structure and ground state.", "The gap in r²SCAN+rVV10 is typically 20 to 30% too narrow, by our tests."], "caution": "Some of these results are doubtful; see the notes after them.", "values": {"conductivity_W_per_m_K": null}, "structure": {"cell": {"a": 4.623, "b": 12.443, "c": 6.099, "beta": 98.1}, "sites": [["Sn", "4e", 0.0289, 0.1249, 0.2655], ["P", "4e", 0.4029, 0.6483, 0.8419], ["O", "4e", 0.2132, 0.7302, 0.7071], ["O", "4e", 0.2401, 0.5752, 0.9829], ["O", "4e", 0.3138, 0.1948, 0.5387], ["F", "4e", 0.4998, 0.5718, 0.6614]], "relaxed_in": "r²SCAN+rVV10", "starting_structure": "a calculated one from the Materials Project"}, "ground_state": {"method": "r²SCAN+rVV10", "program": "dft", "energy_above_hull_meV_per_atom": 0, "magnetic_order": "none"}, "notes_on_the_results": {"notes": ["The conductivity isn't settled, since much of the heat would pass by tunnelling between modes, which this method overestimates in a crystal of weakly bound layers, chains or molecules.", "The solution itself came to 0.84 W/(m K), as a mean over directions. That and the figures below may be far off, and count as no values. The force constants were fitted to the forces in 70 randomly displaced supercells, with Born charges found by perturbation theory with r²SCAN.", "By direction, the solution came to 1.08 W/(m K) along a, 0.69 along b and 0.70 along c, and its principal values are 0.64, 0.69 and 1.20. The lowest lies 20° from c. The lowest isn't settled, since much of it is tunnelling between modes, which this method overestimates across weakly bound layers or chains.", "The heat capacity is 2.52 MJ/(m³ K). In displacements as large as classical thermal motion's, the cubic forces are 20% of the harmonic ones. The strongest bonds set that figure, which says little of a loosely held atom. Over all the modes, most of which carry little heat, the phonons' widths are on average 6.8% of their frequencies, and would be 3.6% without four-phonon scattering. Four-phonon collisions make 34% of the scattering of those that carry the heat.", "Half of the heat is carried by phonons below 42 cm⁻¹, and nine tenths below 389, in a spectrum that reaches 1201 and whose widest gap runs from 581 to 823. Half is carried by free paths of over 3.9 nm, in modes that hold 0.97% of the heat capacity. Half is carried by phonons that are faster than 1.8 km/s, and half by those that live longer than 2.3 ps. These medians follow whichever modes still carry the heat, so more scattering can raise them.", "By frequency, in steps of 100 cm⁻¹ from zero, the shares of the heat are 78, 5, 5, 2, 2 and 3%, with 4% above 600. By branch, counted from the lowest at each wavevector, the first 6 carry 17, 18, 19, 7, 6 and 3%, and the other 66 together 30%.", "These are the 8 modes with the largest shares of the heat on this mesh of 231 wavevectors, each with its number of equivalent wavevectors, its frequency, speed and lifetime, and their joint share: branch 3 at q = (1/11, 0, 0), ×2, 29 cm⁻¹, 4.3 km/s, 11 ps, 5.8%; branch 3 at q = (0, 0, 1/7), ×2, 26 cm⁻¹, 3.8 km/s, 8.3 ps, 4.6%; branch 2 at q = (1/11, 0, 0), ×2, 16 cm⁻¹, 2.3 km/s, 16 ps, 2.6%; branch 1 at q = (1/11, 0, 0), ×2, 16 cm⁻¹, 2.3 km/s, 13 ps, 2.0%; branch 2 at q = (0, 1/3, 0), ×2, 23 cm⁻¹, 2.3 km/s, 7.6 ps, 2.0%; branch 1 at q = (0, 0, 1/7), ×2, 17 cm⁻¹, 2.4 km/s, 8.9 ps, 1.9%; branch 2 at q = (1/11, 1/3, 0), ×4, 27 cm⁻¹, 2.2 km/s, 5.1 ps, 1.9%; branch 1 at q = (0, 1/3, 0), ×2, 20 cm⁻¹, 2.2 km/s, 8.2 ps, 1.8%. The modes nearest Γ also stand for the longer waves that the mesh misses, so their shares, and those of the lowest frequencies, depend on the mesh. The four-phonon rates are sampled at random, so the lifetime and share of a mode that is scattered mostly that way can be far off.", "It would be 44% higher without four-phonon scattering, the same with one isotope of each element, and the same by relaxation times, which treat every collision as resisting the flow. Tunnelling between modes gives 41% of it, or 0.34 W/(m K), which is left out of the shares of the heat above. Our own correction for the longest sound waves, which phono3py's mesh samples poorly, gives 9% of the conductivity. In grains of 100 nm, whose walls scatter every phonon, it is 0.79 W/(m K), or 94% as much. Of the heat in those grains, tunnelling aside, half is carried below 47 cm⁻¹ and nine tenths below 417, and the lowest three branches carry 50%. Tunnelling isn't calculated again for the mean values without four-phonon scattering, with one isotope of each element and in grains, but is held at 0.34 W/(m K).", "By the fitted force constants, the lowest optical mode at Γ is 44 cm⁻¹, with 65% of its kinetic energy on Sn, 20% on O (10% on O1) and 11% on P; and the lowest mode of the waves that double the cell, at q = (0, 1/2, 0), is 29 cm⁻¹, moving the atoms mostly along a, with 58% of its kinetic energy on Sn, 20% on O and 13% on P. Under 40 cm⁻¹ the fit can be off by tens of cm⁻¹, and can hide a weak instability.", "At 600 K its phonons are strongly damped. Heat then also shifts their frequencies, which is left out, and can change the value by a third or more.", "A separate calculation of its harmonic spectrum, by frozen waves, found no imaginary mode at its own wavevectors."]}, "run_times": {"this_property": ["Drawing of randomly displaced supercells: 2 s on 4 vCPUs (AMD EPYC).", "r²SCAN+rVV10 single point, 68 runs: from 7 s (72 atoms, 3 k-points) to 29 s (120 atoms, 6 k-points) on 16 vCPUs, summing to 16 min.", "r²SCAN+rVV10 single point, 6 runs (72 atoms, 2 k-points): 18 to 26 s each on 4 vCPUs, summing to 2.1 min.", "r²SCAN DFPT permittivity and Born charges with their ground state (24 atoms, 24 k-points, further k-points of its own for the field's response): 15 s on 16 vCPUs (AMD EPYC).", "phono3py and FourPhonon, phonon Boltzmann transport with three-phonon scattering and randomly sampled four-phonon processes, after a fit of force constants to given forces (24 atoms, 231 three-phonon q-points): 5.7 min on 16 vCPUs (AMD EPYC).", "Together these used 5.9 vCPU-hours."]}}